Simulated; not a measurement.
{"formula": "Ba3Sn2MoO9", "space_group": "C2/m", "property": "refractive index and optical absorption", "method": {"name": "r²SCAN+U by independent particles, moved to HSE06's gap, without excitons, local fields, phonons or spin–orbit coupling", "program": "dft", "known_error": "We have no test on magnets, and in our tests on 54 other crystals with direct gaps over 1.2 eV, it missed the refractive index measured below the gap by 3% on average."}, "notes": ["Those differ slightly, which adds to the error of any difference between the runs, and can by itself fail a check.", "In a magnet one shift for all transitions is crude, and those within an ion's own shell, which colour many such crystals, are missing.", "Spin–orbit coupling, which is left out, may change the gap and this spectrum.", "The onsets share the error of HSE06's gap. In our one test on a magnet of a 4d or 5d metal HSE06's gap was about 2 eV wider than the measured one, and in 44 magnetic insulators of 3d metals it missed by 0.7 eV on average.", "The remaining notes are on the crystal's structure and ground state.", "The gap in r²SCAN+U may be too narrow, but a U on Mo or W can also open a gap in a crystal that is really a metal.", "r²SCAN+U can choose the wrong magnetic order, or give one to a crystal that really has none.", "With a U, an order of the d orbitals can distort a crystal far more than it really does."], "caution": "Some of these results are doubtful; see the notes after them.", "values": {"refractive_index_at_long_wavelengths": 2.11, "electronic_permittivity": 4.44, "refractive_index_at_589_nm": 2.17, "refractive_index_at_589_nm_by_polarisation": {"at 34° from a": 2.13, "at 34° from c": 2.19, "along b": 2.2}, "birefringence_at_long_wavelengths": 0.052, "birefringence_at_589_nm": 0.065, "abbe_number": null, "onset_of_direct_absorption_at_1_per_μm_eV": 3.21, "onset_above_band_gap_eV": 1.49, "onset_of_direct_absorption_at_10_per_μm_eV": 3.96, "direct_absorption_at_589_nm_per_μm": 0.008, "efficiency_of_an_ideal_solar_cell_0.5_μm_thick_by_direct_absorption_percent": 2.1}, "structure": {"cell": {"a": 10.138, "b": 5.801, "c": 7.14, "beta": 90.74}, "sites": [["Ba", "2a", 0, 0, 0], ["Ba", "4i", 0.332, 0, 0.6652], ["Sn", "4i", 0.3338, 0, 0.1672], ["Mo", "2c", 0, 0, 0.5], ["O", "2b", 0, 0.5, 0], ["O", "4e", 0.25, 0.25, 0], ["O", "4i", 0.1718, 0, 0.3349], ["O", "8j", 0.0793, 0.2471, 0.6663]], "relaxed_in": "r²SCAN+U (U = 2.7 eV on Mo)", "starting_structure": "a calculated one from the Alexandria database"}, "ground_state": {"method": "r²SCAN+U", "program": "dft", "energy_above_hull_meV_per_atom": 17, "magnetic_order": "antiferromagnetic"}, "notes_on_the_results": {"notes": ["Every transition is moved up by 0.35 eV, which makes the least direct gap 1.76 eV, as in HSE06. The band gap in HSE06 is 1.72 eV, and without phonons nothing is absorbed between the two.", "The transition across r²SCAN+U's least direct gap is forbidden or nearly so: its Kane energy 2|p|²/m is under 0.01 eV. No transition at that point up to 3.0 eV higher has a mean Kane energy of 1 eV.", "Direct absorption that is under 1 per μm, but can still matter in a thick piece, begins at the least direct gap of 1.76 eV.", "Some polarisation reaches 1 per μm at 3.04 eV, and at 3.84 eV all of them do, a spread of 0.80 eV. The first polarisation lies at 34° from c and the last at 37° from a, 18° apart. In between, the strongest absorption falls back to 1.4 per μm, at 3.46 eV.", "Up to 9 eV, the mean ε₂, smoothed, has a peak of 3.7 at 5.5 eV.", "Light of 589 nm lies above the direct gap, so the index there is the real part of a complex one, which we haven't tested and which can change fast with the wavelength. The mean index rises by 0.0545 from 656 to 486 nm, for an Abbe number of 21.5, which doesn't count, since the crystal absorbs at or near those wavelengths.", "Sunlight (AM1.5G) offers 21.8 mA/cm² above the band gap of 1.72 eV, of which a film 500 nm thick on a mirror, with no reflection at its front, absorbs 1.7. With only the radiative loss of a perfect absorber with that gap, a film's efficiency would be 2.1%.", "HSE06 can hold up moments and open a false gap in a compound of a 4d or 5d metal that is really a metal, as many ruthenates and molybdates are.", "The remaining notes are on the crystal's structure and ground state.", "The crystal's relaxation began in space group P-3m1 with 15 atoms in the primitive cell, and didn't keep that symmetry."]}, "run_times": {"this_property": ["HSE06 single point with band energies (30 atoms, 18 k-points, bands at 6 k-points, spin-polarised): 85 s on 16 vCPUs (AMD EPYC).", "PBEsol+U single point, 2 runs (30 atoms, 8 k-points, spin-polarised): 13 to 18 s each on 4 vCPUs (AMD EPYC).", "PBEsol+U search for the lowest filling of the orbitals (30 atoms, 8 k-points, spin-polarised, light settings): 90 s on 4 vCPUs (AMD EPYC).", "HSE06 single point with band energies (30 atoms, 18 k-points, bands at 6 k-points, spin-polarised): 12 min on 16 vCPUs (AMD EPYC).", "r²SCAN+U single point with independent-particle optics, 2 runs (30 atoms, 90 k-points, spin-polarised): 78 s (1 k-point for the optics, 79 empty bands) and 40 min (130 empty bands) on 16 vCPUs (AMD EPYC).", "Together these used 15 vCPU-hours."]}}